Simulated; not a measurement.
{"formula": "TbB2", "space_group": "P6/mmm", "property": "relaxed structure and ground state", "method": {"name": "PBE0", "program": "our DFT code", "in_general": "The crystal is relaxed with density functional theory in our DFT code, a plane-wave PAW code, using PBE0, a hybrid functional with a quarter of exact exchange, with spin. DFT starts from a learned potential's guess (PET-MAD or PET-OMat) where that lies near the starting structure, and from the starting structure too where the guess goes far. A few collinear magnetic orders are tried wherever a moment survives, and the relaxation keeps the starting symmetry unless such an order lowers it. All this is at 0 K, for perfectly ordered crystals, without zero-point energy, spin–orbit coupling, a Hubbard U or long-range dispersion forces. Here r²SCAN relaxes each crystal first and searches its magnetic orders. PBE0 then relaxes it again on a coarser k-mesh, and its energy is corrected to the usual mesh by the change that r²SCAN shows between the two. In HSE06, where we tested it, that leaves an error of about 2 meV per atom in an insulator, and up to 20 in a metal. Where both functionals give a crystal no moments and a gap of over 0.15 eV, and r²SCAN shows that the coarser mesh displaces its structure, that is corrected in the same way.", "caveats": ["Holding 4f in the core can leave false steps in formation energy against La and Lu, which keep it in the valence. We haven't measured them in PBE0. A frozen 4f shell overstates the lanthanides' contraction. In our r²SCAN tests against measured cells, insulators' volumes were typically 2% too large with Pr or Nd and 1 to 2% too small with Dy to Tm, against 0.5% too large with Y, La or Lu.", "Our PAW files hold the 4f electrons of Tb in the core, as those of a trivalent ion, so its 4f moments and levels are left out unless a method treats that shell by name."]}, "notes": ["Tb is calculated as trivalent, with its 4f electrons held in the core, so their moment and levels are left out. Its PAW file is pslibrary's, regenerated by Quantum ESPRESSO 7.5's atomic code with an added f projector that was set by agreement with VASP.", "Holding 4f in the core can leave false steps in formation energy against La and Lu, which keep it in the valence. We haven't measured them in PBE0. A frozen 4f shell overstates the lanthanides' contraction. In our r²SCAN tests against measured cells, insulators' volumes were typically 2% too large with Pr or Nd and 1 to 2% too small with Dy to Tm, against 0.5% too large with Y, La or Lu.", "PBE0 began from r²SCAN's result, and ran on a coarser k-mesh. Its energy is corrected to the usual mesh by the change that r²SCAN shows between the two, which in a metal leaves it uncertain by 5 to 20 meV per atom."], "structure": {"cell": {"a": 3.298, "c": 3.883}, "sites": [["Tb", "1a", 0, 0, 0], ["B", "2d", "1/3", "2/3", 0.5]], "relaxed_in": "PBE0", "starting_structure": "a measured one from the Crystallography Open Database", "before_relaxation": {"space_group": "P6/mmm", "cell": {"a": 3.296, "c": 3.889}, "sites": [["Tb", "1a", 0, 0, 0], ["B", "2d", "1/3", "2/3", 0.5]]}}, "values": {"volume_Å3_per_atom": 12.19, "density_g_per_cm3": 8.2, "band_gap_eV": 0.0, "magnetic_order_without_4f_moments": "none"}, "measured": ["Measured at an unlisted temperature: a = 3.296 Å and c = 3.889 Å (High Temperatures-High Pressures 22, 453, 1990; COD 1510844). The relaxed volume is the same."], "notes_on_the_results": {"notes": ["Relaxed TbB₂: space group P6/mmm, 3 atoms in the primitive cell, 12.19 Å³ per atom, 8.20 g/cm³", "Neighbours: Tb has 12 B at 2.72 Å and 6 Tb at 3.30 Å. B has 3 B at 1.90 Å and 6 Tb at 2.72 Å.", "Formation energy: −0.589 eV per atom, from hcp Tb (space group P6_3/mmc) and α-rhombohedral B (space group R-3m).", "Magnetism: no moments. Tb's 4f moment is left out, since its 4f electrons are held in the core. No lower state with moments came from a search in r²SCAN.", "r²SCAN had relaxed the crystal to 12.29 Å³ per atom.", "Band gap (PBE0): none, so it is a metal."]}, "run_times": {"this_calculation": ["Our DFT code, r²SCAN single point, 6 runs (3 atoms): from 3 s (294 k-points, spin-polarised) to 4 s (6,800 k-points) on 4 vCPUs (AMD EPYC), summing to 20 s.", "Our DFT code, r²SCAN relaxation, 2 runs (3 atoms, 6 steps): 5 s (1,210 k-points) and 8 s (6,800 k-points) on 4 vCPUs (AMD EPYC).", "Our DFT code, PBE0 relaxation (3 atoms, 800 k-points, 6 steps): 2.0 min on 16 vCPUs (Intel Xeon).", "Together these used 34 vCPU-minutes."]}}